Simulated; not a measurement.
{"film": "amorphous GeO₂", "guest": "Mn", "charge": "+2", "method": "Plane-wave PAW DFT in our DFT code, at Γ, in fixed periodic cells with one added atom of the guest. Many starts were proposed by a learned potential, and r²SCAN found every structure here, with a cutoff of 330 eV, coarse grids and a held total spin. Energies are single points at those structures, with a free spin and the program's search for lower electronic states, in r²SCAN, r²SCAN+rVV10 and PBEsol at 570 eV, and in HSE06 and DD-PBE0 at 510 eV. (The cutoffs are smooth, and the program's warnings quote their upper ends, 10% higher.) Another method may prefer another site, spin or path than r²SCAN's. DD-PBE0 is PBE0 with 1/ε∞ of exact exchange, here 0.4. A full shell with a wide gap was tested for a magnetic state only in r²SCAN. There is no spin–orbit coupling, and no thermal or zero-point term. A cell's highest filled and lowest empty Kohn–Sham levels are given where they lie at the guest, shifted for its images, which can put them outside the gap.", "cells": "The film is modelled by 6 periodic cells, with no surface, which were chosen from 11 for a low energy and a wide gap. First the learned potential PET-MAD-S 1.6 quenched them from the melt at a median rate of about 60 K/ps, with springs to keep hot anions from pairing. r²SCAN, in an earlier build of our DFT code, then aged each by keeping whichever of over 100 local disturbances lowered it, and r²SCAN+rVV10 relaxed it to zero stress. This record uses 2 of them.", "check_against_measurements": "This film and charge haven't been checked. In the method's main check, which it missed, singly charged ions' barriers in SiO₂ and As₂Se₃ were about a quarter too low. Six looser comparisons were from 56% too low to 31% too high, and four disputed or doubtful measurements were missed by factors of 2 to 9.", "known_errors": "Cells' barriers scatter by a median 21% of their mean. A missed chain leaves a barrier too high, and a missed site too low. Searched twice as hard from another seed, 11 barriers under 2.8 eV moved by a mean of 7% (37% at worst). Higher ones are usually too high: 11 moved by a mean of 12% (39% at worst), mostly downwards. The RPA, at r²SCAN's structures, differed from 113 full shells' barriers by a mean of 4%, and VASP's r²SCAN from 14 barriers by 1%. In cells four times as large, 9 barriers at charge +1 moved by a mean of 1.4%, and 3 other saddles weren't found again. Real films have rarer and deeper traps, and other defects, than a few small cells do.", "film_alone": {"atoms_in_a_cell": {"Ge": 36, "O": 72}, "density_g_per_cm3": 3.45, "r²SCAN_permittivity_at_Γ_as_a_median_of_three_cells": {"static": 5.12, "optical": 2.5}, "gap_at_Γ_eV": {"r²SCAN": 4.08, "r²SCAN+rVV10": 4.04, "PBEsol": 3.39, "HSE06": 5.33, "DD-PBE0": 7.73}}, "definitions": "A cell's barrier is the highest top on the lowest chain of hops found that takes the guest from its lowest site to a site at least 10 Å away, and counts from the lowest site. The search, in r²SCAN, pulled the guest from the low sites in many directions, ran elastic bands between some of them, converged the saddles that mattered, and relaxed to both sides of each. The other methods were run only at the first site and r²SCAN's one or two highest tops, so they can miss their own highest. It's that atom's own barrier, with no field and no other defect. The charge is the whole cell's, and the barrier has no correction for its images. The film's strain energy is that of its atoms as they stand, with the guest taken away, over the untouched film. Its lasting change compares the last site with the first, each emptied and relaxed. Two of the film's atoms count as bonded up to 0.33 Å over their covalent radii's sum, unless both are Si, Ge, B or P and they share two or more N, O or C neighbours. A bond is listed as broken or made only if their distance also changes by over 0.5 Å, and a metal's contacts with metals, Si or Ge aren't listed.", "this_charge's_mean_energy_over_the_stablest_at_mid-gap_eV": {"r²SCAN": 0.0, "HSE06": 0.0}, "mean_barrier_eV": {"r²SCAN": 1.27, "r²SCAN+rVV10": 1.28, "PBEsol": 1.24, "HSE06": 1.27, "DD-PBE0": 1.38}, "methods_spread_percent_of_r²SCAN's": 11, "methods_agree_on_the_cells'_order": true, "rates": {"about": "log₁₀ of the rate a second of such a move, from each method's mean barrier, with an assumed prefactor of 10¹³ a second, no field, and the film and the charge unchanged. An error of 0.2 eV is 1.5 powers of ten at 400 °C.", "100 °C": {"r²SCAN": -4.2, "r²SCAN+rVV10": -4.3, "PBEsol": -3.7, "HSE06": -4.2, "DD-PBE0": -5.6, "r²SCAN's_slowest_and_fastest_cells": [-5.4, -2.9]}, "400 °C": {"r²SCAN": 3.5, "r²SCAN+rVV10": 3.4, "PBEsol": 3.7, "HSE06": 3.5, "DD-PBE0": 2.7, "r²SCAN's_slowest_and_fastest_cells": [2.8, 4.2]}}, "by_cell": {"cell 1": {"search": "233 pulls and 8 bands met 55 sites and 24 converged saddles, in 7,442 force calls, of which the last 3,799 gained little or nothing.", "barrier_eV": {"r²SCAN": 1.18, "r²SCAN+rVV10": 1.18, "PBEsol": 1.06, "HSE06": 1.22, "DD-PBE0": 1.3}, "r²SCAN": {"lowest_site": {"film's_bonds_changed": "none", "neighbours_Å": "O 2.10, O 2.12, O 2.19, O 2.26, O 2.30", "guest's_Bader_charge_e": 1.57, "cell's_moment_μB": 5.0, "guest's_Hirshfeld_moment_μB": 4.64, "highest_filled_level": {"over_the_film's_valence_edge_eV": -0.52, "share_on_the_guest": 0.64}, "film's_strain_energy_eV": 1.72, "atoms_within_3.6_Å_of_the_guest_xyz": "O -0.71 1.41 1.37; O 0.24 -2.09 -0.19; O 1.75 -0.62 1.17; O 0.71 2.03 -0.68; O -0.92 0.54 -2.03; Ge 0.04 2.92 0.69; Ge 1.85 -2.31 0.59; Ge 0.13 1.96 -2.37; O -1.02 -0.52 3.16; Ge -1.10 -0.88 -3.12; O 0.61 -1.15 -3.21; O -1.73 -2.15 -2.10; Ge -1.53 1.13 2.94; Ge -0.63 -3.23 -1.29"}, "highest_top": {"distance_from_the_lowest_site_Å": 10.2, "film's_bonds_changed_since_then": "none", "neighbours_Å": "O 2.02, O 2.06, O 2.26, O 2.28, O 2.58", "guest's_Bader_charge_e": 1.54, "cell's_moment_μB": 5.0, "guest's_Hirshfeld_moment_μB": 4.63, "highest_filled_level": {"over_the_film's_valence_edge_eV": -0.5, "share_on_the_guest": 0.59}, "film's_strain_energy_eV": 2.09, "atoms_within_3.6_Å_of_the_guest_xyz": "O -0.75 -1.74 0.68; O 0.57 1.42 -1.38; O -1.81 1.23 -0.56; O 1.73 -1.48 -0.15; O 1.83 1.52 1.01; Ge -0.79 2.57 -1.13; Ge 0.70 -2.84 0.41; Ge 2.19 1.86 -0.72; Ge -2.26 -1.66 1.73; Ge -2.90 1.36 0.89; O -3.21 -0.32 1.14; O -1.85 1.98 2.14; Ge 2.91 -1.14 -1.50; O 3.15 0.60 -1.39; O -0.35 3.53 0.25"}, "hops": [{"top_eV": 0.61, "neighbours_at_the_top_Å": "O 2.01, O 2.05, O 2.21, O 2.44", "next_site_eV": 0.26, "neighbours_there_Å": "O 2.16, O 2.16, O 2.22, O 2.23, O 2.41, O 2.42", "guest_moves_Å": 4.3, "film's_largest_move_Å": 0.5, "lesser_sites_passed": 3}, {"top_eV": 1.0, "neighbours_at_the_top_Å": "O 2.02, O 2.03, O 2.07, O 2.40, O 2.55", "next_site_eV": 0.21, "neighbours_there_Å": "O 2.11, O 2.18, O 2.20, O 2.21, O 2.54", "guest_moves_Å": 3.8, "film's_largest_move_Å": 0.6, "lesser_sites_passed": 1}, {"top_eV": 1.18, "neighbours_at_the_top_Å": "O 2.02, O 2.06, O 2.26, O 2.28, O 2.58", "next_site_eV": 1.0, "neighbours_there_Å": "O 2.00, O 2.03, O 2.13", "guest_moves_Å": 6.0, "film's_largest_move_Å": 0.5, "lesser_sites_passed": 4}], "film's_bonds_changed_at_the_end": "none", "lasting_change_in_the_film_eV": 0.0}}, "cell 2": {"search": "235 pulls and 15 bands met 44 sites and 16 converged saddles, in 6,477 force calls, of which the last 3,600 gained little or nothing.", "barrier_eV": {"r²SCAN": 1.36, "r²SCAN+rVV10": 1.38, "PBEsol": 1.42, "HSE06": 1.33, "DD-PBE0": 1.46}, "r²SCAN": {"lowest_site": {"film's_bonds_changed": "none", "neighbours_Å": "O 2.15, O 2.15, O 2.18, O 2.24, O 2.37", "guest's_Bader_charge_e": 1.59, "cell's_moment_μB": 5.0, "guest's_Hirshfeld_moment_μB": 4.66, "highest_filled_level": {"over_the_film's_valence_edge_eV": -1.07, "share_on_the_guest": 0.56}, "film's_strain_energy_eV": 1.54, "atoms_within_3.6_Å_of_the_guest_xyz": "O -0.35 1.72 -1.24; O -1.88 -0.84 0.64; O 2.12 -0.51 -0.10; O 0.37 -0.98 -1.98; O 0.73 1.95 1.13; Ge -0.16 2.98 0.02; Ge 2.13 -1.23 -1.77; O -1.13 0.65 2.74; Ge -2.54 -0.23 2.19; O -1.89 -2.59 -1.52; Ge 0.16 1.98 -2.94; Ge -2.88 -2.13 -0.18"}, "highest_top": {"distance_from_the_lowest_site_Å": 2.6, "film's_bonds_changed_since_then": "none", "neighbours_Å": "O 2.18, O 2.29, O 2.44, O 2.48", "guest's_Bader_charge_e": 1.61, "cell's_moment_μB": 5.0, "guest's_Hirshfeld_moment_μB": 4.78, "film's_strain_energy_eV": 1.88, "atoms_within_3.6_Å_of_the_guest_xyz": "O 1.02 0.71 -1.79; O 0.77 0.37 2.12; O 0.16 -2.26 -0.92; O -1.82 1.51 0.73; O 2.76 0.77 0.33; O -2.87 0.06 -1.26; O 2.68 -1.36 -0.91; Ge 2.23 1.43 1.85; Ge 2.69 1.34 -1.32; Ge 1.64 -2.34 -1.95; Ge -3.41 0.85 0.18"}, "hops": [{"top_eV": 1.36, "neighbours_at_the_top_Å": "O 2.18, O 2.29, O 2.44, O 2.48", "next_site_eV": 0.56, "neighbours_there_Å": "O 2.11, O 2.14, O 2.23, O 2.26, O 2.27", "guest_moves_Å": 4.4, "film's_largest_move_Å": 0.5}, {"top_eV": 1.3, "neighbours_at_the_top_Å": "O 2.09, O 2.14, O 2.16, O 2.40", "next_site_eV": 0.25, "neighbours_there_Å": "O 2.08, O 2.13, O 2.22, O 2.39, O 2.42", "guest_moves_Å": 3.3, "film's_largest_move_Å": 0.7, "lesser_sites_passed": 1}, {"top_eV": 1.01, "neighbours_at_the_top_Å": "O 1.98, O 2.00, O 2.64", "next_site_eV": 0.03, "neighbours_there_Å": "O 2.11, O 2.14, O 2.18, O 2.28, O 2.44", "guest_moves_Å": 3.2, "film's_largest_move_Å": 0.8, "lesser_sites_passed": 1}, {"top_eV": 1.2, "neighbours_at_the_top_Å": "O 2.07, O 2.08, O 2.30, O 2.60", "next_site_eV": 1.08, "neighbours_there_Å": "O 2.12, O 2.12, O 2.20, O 2.20", "guest_moves_Å": 3.1, "film's_largest_move_Å": 0.8}], "film's_bonds_changed_at_the_end": "none", "lasting_change_in_the_film_eV": 0.0}}}, "run_times": ["further relaxations at one charge, in r²SCAN at the searches' cutoff, in our DFT code, 2 runs (109 atoms): 127 to 129 s each on one H100.", "a stretch of the search for hops, in r²SCAN at the searches' cutoff, in our DFT code, 2 runs (109 atoms): 1,406 to 1,522 s each on one H100.", "single points in r²SCAN, with the search for lower states, in our DFT code, 5 runs (108 to 109 atoms): 181 to 1,015 s each on 8 vCPUs (AMD EPYC 9755).", "single points in r²SCAN, then r²SCAN+rVV10, then PBEsol, with the search for lower states, in our DFT code, 6 runs (109 atoms): 222 to 499 s each on 8 vCPUs (AMD EPYC 9755).", "single points in HSE06, then DD-PBE0, with the search for lower states, in our DFT code, 6 runs (109 atoms): 30 to 50 s each on one H100.", "relaxations of the film with the guest taken out, in r²SCAN at the searches' cutoff, in our DFT code, 2 runs (108 atoms): 193 to 287 s each on 4 vCPUs (AMD EPYC 9755)."]}